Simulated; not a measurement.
{"formula": "TiSn(BO3)2", "space_group": "R-3", "property": "band gap under pressure", "method": {"name": "r²SCAN, from cells of slightly less and more volume with the shape and atoms relaxed, at 0 K", "program": "dft", "known_error": "In our tests of r²SCAN on nine mostly stiff crystals without moments, the gap's dE/d ln V was on average 1.0 eV from the measured one and its dE/dP 7 meV per GPa, though a soft crystal's error per GPa can be many times that."}, "notes": ["The slopes leave out spin–orbit coupling, which can change them.", "The remaining notes are on the crystal's structure and ground state.", "The gap in r²SCAN is typically 20 to 30% too narrow, by our tests."], "structure": {"cell": {"a": 4.898, "c": 16.073}, "sites": [["Ti", "3a", 0, 0, 0], ["Sn", "3b", 0, 0, 0.5], ["B", "6c", 0, 0, 0.264], ["O", "18f", 0.0266, 0.4233, 0.4048]], "relaxed_in": "r²SCAN", "starting_structure": "a calculated one, made by putting other elements into a structure from the Materials Project or the Crystallography Open Database and relaxing it with the learned potential PET-OMat"}, "values": {"gap_slope_with_pressure_meV_per_GPa": -52.7, "gap_slope_with_log_volume_eV": 5.81, "least_direct_gap_slope_with_log_volume_eV": 5.8, "hydrostatic_bulk_modulus_GPa": 110}, "ground_state": {"method": "r²SCAN", "program": "dft", "energy_above_hull_meV_per_atom": 66, "band_gap_eV": 2.18, "band_gap_with_spin_orbit_eV": 2.18, "magnetic_order": "none"}, "notes_on_the_results": {"notes": ["With 2% less and more volume (steps of 0.02 in ln V), and the shape and atoms relaxed, the pressure changes by +2.30 and −2.11 GPa, which is a bulk modulus of 110 GPa. Each 1% of volume changes a by 0.13% and c by 0.74%.", "The r²SCAN gap changes by −122 meV when squeezed and by +111 meV when stretched, so dE/d ln V is 5.81 eV and dE/dP is −52.7 meV per GPa.", "The least direct gap changes by −119 meV when squeezed and by +113 meV when stretched, so its dE/d ln V is 5.80 eV and its dE/dP is −52.6 meV per GPa."]}, "run_times": {"this_property": ["r²SCAN relaxation in a fixed cell, 5 runs (10 atoms, 432 k-points): from 6 s (1 step) to 10 s (5 steps) on 16 vCPUs (AMD EPYC), summing to 40 s.", "r²SCAN single point with band energies, 3 runs (10 atoms, 98 k-points, bands at 54 k-points): 8 s each on 4 vCPUs (AMD EPYC), summing to 24 s.", "Together these used 12 vCPU-minutes."]}}